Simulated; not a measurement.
{"formula": "La2Zn17", "space_group": "R-3m", "property": "surface energy and work function", "of": {"face": "(1 0 -1 1)", "termination": "half a plane of Zn, with LaZn2 at 1.05 Å beneath it as cut"}, "method": {"name": "r²SCAN on a slab", "program": "dft", "known_error": "In our r²SCAN tests, work functions were 0.2 eV too low on average and up to 0.7 (37 faces of 16 crystals), and five elements' mean surface energies within 21% of measurement; compounds' are untested."}, "notes": ["The surface stress is rough: in our test on one face of a metal, it went from 0.8 to 1.9 N/m with the mesh and the thickness.", "The cut leaves half of one plane on each side, and a face that ends in a whole plane can have very different values.", "The cut breaks 23.9 La–Zn (3.23 to 3.44 Å) and 23.9 Zn–Zn (2.58 to 2.80 Å) bonds per nm², for the two new faces together.", "The slab is bare and stoichiometric. A learned potential (PET-OMat) chose its cut and starting positions, from which r²SCAN relaxed it. A reconstruction may have been missed, and no other thickness was tried."], "values": {"surface_energy_J_per_m2": 1.18, "work_function_eV": 3.69, "tensile_surface_stress_averaged_over_directions_N_per_m": 0.6, "outer_atoms_move_out_from_slab_middle_A": {"Zn": -0.34}}, "structure": {"cell": {"a": 9.018, "c": 13.173}, "sites": [["La", "6c", 0, 0, 0.3369], ["Zn", "6c", 0, 0, 0.0978], ["Zn", "9d", 0.5, 0, 0.5], ["Zn", "18f", 0.2886, 0, 0], ["Zn", "18h", 0.1642, 0.8358, 0.4886]], "relaxed_in": "r²SCAN", "starting_structure": "a measured one from the Crystallography Open Database", "slab": {"atoms": 76, "thickness_A": 13.4, "surface_cell": {"a": 6.81, "b": 13.62, "gamma": 82.9}}}, "ground_state": {"method": "r²SCAN", "program": "dft", "energy_above_hull_meV_per_atom": 0, "magnetic_order": "none"}, "notes_on_the_results": {"notes": ["Another cut of this face gives 1.18 J/m², as the mean of its two sides."]}, "run_times": {"this_property": ["The learned potential PET-OMat, first guess at the structure, which DFT may not use (19 atoms): 10 s on 4 vCPUs (AMD EPYC).", "The learned potential PET-OMat, screening and relaxations of candidate slabs, 4 runs (at most 112 atoms): from 48 s (1 face) to 4.6 min (12 faces) on 16 vCPUs (AMD EPYC), summing to 8.4 min.", "r²SCAN relaxation in a fixed cell, 6 runs (cell with vacuum): from 67 s (38 atoms, 36 k-points, 5 steps) to 3.4 min (57 atoms, 24 k-points, 7 steps) on 16 vCPUs (AMD EPYC), summing to 13 min.", "r²SCAN single point, 10 runs: from 40 s (19 atoms, 640 k-points) to 3.0 min (57 atoms, 48 k-points, cell with vacuum) on 16 vCPUs, summing to 17 min.", "Together these used 10 vCPU-hours.", "These runs were for 6 cuts of its faces together."]}}